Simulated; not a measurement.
{"step": "CHOH* → COH* + H*", "face": "PtSi(011)", "about": "Part of a network of reactions for the thermal atomic layer deposition of PtSi on itself. The slab was cut from the crystal at rev-vdW-DF2's lattice (a = 5.657, b = 3.626, c = 5.967 Å), and is 8.2 Å thick, with its lowest 50% of atoms held and Si outermost. In rev-vdW-DF2 it had the lowest surface energy of 37 endings of 9 low-index faces that aren't polar, each in its smallest cell, at chemical potentials midway between those of the film's equilibria with its two neighbouring solids. In rev-vdW-DF2's tests of this slab with Cl, CO and an adatom, a finer k-mesh than the energies' moved an energy of adsorption by up to 0.02 eV (1.4%), and more held layers by 0.11 eV (9.7%), where the percentages are of those energies' mean size.", "method": "Plane-wave PAW DFT in our DFT code. rev-vdW-DF2 made the structures and vibrations, from starts that learned potentials proposed, and r²SCAN+rVV10, optB88-vdW and RPBE are single points on those structures. optB88-vdW is close kin to rev-vdW-DF2, so their agreement shows little, and RPBE has no dispersion, so it binds large fragments too weakly. A star marks what is adsorbed. Each fragment is alone in its cell on a clean face, where a film that grows is crowded and rough. Energies are electronic, with no zero-point energy unless they say so. The slab is Pt48Si48, with its lowest 48 atoms held, in a cell of 1.58 nm² by 25 Å, with a dipole correction. Its k-mesh is 2×2 shifted for structures and 2×2 shifted for energies, which are extrapolated from a Gaussian smearing of 0.2 eV. Each energy had a search for lower electronic states. rev-vdW-DF2's also tested for a magnet, and the other methods have spin only where it found one. Wavenumbers are with the slab held still, so by the reduced mass the stretch of a bond to one of its atoms is too low, by up to about half where that atom is much the lighter. Reactants and products are each at their lowest found, and apart, from runs that aren't among those timed here. Atoms count as bonded within 1.22 times the sum of their covalent radii plus 0.1 Å, and hollows of different stacking aren't told apart.", "search": "The learned potential PET-MAD began 18 scans and 40 guesses with the bonds half made, and refined the lowest, which it also tried at 24 other places. Another learned potential climbed from 32 copies of the lowest tops. DFT tried 3 of the lowest paths, and a lower one may exist. Moves between sites and conformers are taken to be faster than the step. One calculator jumped between all these structures, which is the likely cause of any warning on its trajectory's energy.", "known_errors": ["Against 15 barriers of small molecules on Ru, Rh, Ir and NiAl, derived from measurements (three are those of functionals that match molecular beams, one of them RPBE), the mean absolute error was 0.41 eV (46% of the mean size) in rev-vdW-DF2, 0.50 (55%) in r²SCAN+rVV10, 0.35 (39%) in optB88-vdW and 0.16 (18%) in RPBE. On average rev-vdW-DF2 put the 7 from the gas 0.56 eV (77%) too low, the 5 splittings on the surface 0.29 eV (31%) too low and the 3 recombinations 0.28 eV (22%) too high. In rev-vdW-DF2, 29 differences between them of over 0.2 eV (0.87 on average) were 58% off, and 86% had the right sign. So rev-vdW-DF2 missed our pass mark (0.2 eV and 25%, with differences under 50% off and 85% right in sign). RPBE met it. Trends between faces are barely tested. No measured case had a halogen, a precursor or a large ligand, or was on Mo or a silicide.", "A random 162 steps were searched again on PET-MAD alone, about three times as hard and from another seed. In rev-vdW-DF2 its top was over 0.1 eV lower (about 14% of a typical barrier) in 24, and that much higher in 11. Only 10 of the lower ones were converged saddles that lead to the products, and those were at most 0.5 eV lower.", "As a test of the program alone, VASP made r²SCAN+rVV10 single points on the same structures for 1099 steps of smaller fragments without spin. Its barriers differed from our DFT code's by a mean 0.004 eV (0.6% of their mean size), and by at most 0.03."], "outcome": "The top is a saddle that was converged on DFT's forces, with a negative curvature along its mode. DFT relaxations from its two sides gave the structures before and after it. Those could stop at 0.05 eV/Å, so either may be a shelf and no true minimum.", "top_above_the_reactants_eV": {"rev-vdW-DF2": 1.51, "r²SCAN+rVV10": 1.58, "optB88-vdW": 1.56, "RPBE": 1.61, "range": "0.10 eV, 6% of their mean size (0.07 eV without RPBE)"}, "reaction_energy_eV": {"rev-vdW-DF2": 0.38, "r²SCAN+rVV10": 0.26, "optB88-vdW": 0.36, "RPBE": 0.37, "range": "0.12 eV, 35% of their mean size (0.12 eV without RPBE)", "signs": "agree"}, "rates": {"about": "By transition-state theory, at kT/h over the highest in free energy of the top and the two sides, with no tunnelling, diffusion or count of equivalent paths. Where two fragments meet, a constant is per site, and is to be multiplied by both coverages. The adsorbate's atoms vibrate harmonically on a rigid slab, with imaginary modes and those under 50 cm⁻¹ raised to that, which understates the entropy of what is loosely bound.", "°C": [200, 300, 400], "forward": {"rev-vdW-DF2_zero_point_change_to_the_top_eV": -0.17, "rev-vdW-DF2_prefactor_over_the_top_at_300_°C_per_s": "2.6e+12", "log10_rate_constant_per_s": {"rev-vdW-DF2": [-1.9, 0.6, 2.5], "r²SCAN+rVV10": [-2.6, 0.1, 2.0], "optB88-vdW": [-2.5, 0.2, 2.1], "RPBE": [-3.0, -0.2, 1.7], "range": [1.1, 0.8, 0.8], "range_without_RPBE": [0.7, 0.5, 0.5]}}, "backward": {"rev-vdW-DF2_zero_point_change_to_the_top_eV": -0.08, "rev-vdW-DF2_prefactor_over_the_top_at_300_°C_per_s": "6.6e+12", "log10_rate_constant_per_s": {"rev-vdW-DF2": [1.6, 3.6, 5.0], "r²SCAN+rVV10": [-0.4, 2.0, 3.6], "optB88-vdW": [0.8, 3.0, 4.5], "RPBE": [0.4, 2.6, 4.2], "range": [2.0, 1.6, 1.4], "range_without_RPBE": [2.0, 1.6, 1.4]}}}, "in_rev-vdW-DF2": {"apart": {"CHOH*": "C to 1 Si", "COH*": "C to 2 Si", "H*": "H to 1 Si"}, "along_the_path": {"before": {"eV_against_the_top_on_the_structures_mesh": -1.48, "parting_C1–H2_Å": 1.1, "bonded": "C to 1 Si"}, "top": {"eV_against_the_top_on_the_structures_mesh": 0.0, "parting_C1–H2_Å": 1.77, "bonded": "C to 1 Pt and 1 Si; H to 1 Si"}, "after": {"eV_against_the_top_on_the_structures_mesh": -0.68, "parting_C1–H2_Å": 3.25, "bonded": "C to 1 Pt and 1 Si; H to 1 Si"}}, "at_the_top": {"bonds_to_the_slab_Å": {"C1–Si(s)": [1.92], "C1–Pt(s)": [2.13], "H2–Si(s)": [1.6]}, "own_bonds_Å": {"C1–O3": 1.31, "O3–H4": 0.99}, "bader_charge_e": -0.96, "bader_charges_e": {"C1": -0.02, "H2": -0.42, "O3": -1.09, "H4": 0.57}, "work_function_eV": {"clean": 5.07, "with_it": 4.95}, "d_band_centre_of_the_bonded_atoms_when_clean_eV": -3.27, "largest_move_of_a_slab_atom_Å": 0.16, "wavenumbers_cm-1": "984i 129 166 336 398 439 478 724 1153 1278 1616 3259", "structure_Å": "C1 0.00 0.00 0.89; H2 -0.45 1.66 1.33; O3 0.84 -0.49 1.77; H4 1.78 -0.44 1.46; Pt(s) 0.55 0.41 -1.13; Si(s) -1.56 -0.71 0.03; Si(s) -0.34 2.46 -0.05"}}, "notes_on_the_results": {"doubts": ["COH* moves an atom of the slab by 0.8 Å, so it doesn't simply lie on the face as that was cut."]}, "run_times": ["a search for a fragment's poses with the learned potential PET-MAD (100 atoms): 201 s on 16 vCPUs (AMD EPYC).", "a search for a step's saddles with the learned potential PET-MAD (100 atoms): 928 s on 16 vCPUs (AMD EPYC).", "rev-vdW-DF2 search for a saddle and its ends in our DFT code, with the learned potential PET-MAD choosing the steps (100 atoms): 888 s on 16 vCPUs (AMD EPYC).", "rev-vdW-DF2 relaxation of a slab in our DFT code (96 atoms): 43 s on 16 vCPUs (AMD EPYC).", "rev-vdW-DF2 single point on a slab in our DFT code, with a search for lower electronic states, 3 runs (96 to 100 atoms): 25 to 813 s each on 16 vCPUs (AMD EPYC, Intel Xeon).", "r²SCAN+rVV10 single point on a slab in our DFT code, with a search for lower electronic states, 2 runs (96 to 100 atoms): 137 to 250 s each on 16 vCPUs (AMD EPYC, Intel Xeon).", "optB88-vdW single point on a slab in our DFT code, with a search for lower electronic states, 2 runs (96 to 100 atoms): 42 to 109 s each on 16 vCPUs (AMD EPYC, Intel Xeon).", "RPBE single point on a slab in our DFT code, with a search for lower electronic states, 2 runs (96 to 100 atoms): 25 to 44 s each on 16 vCPUs (AMD EPYC, Intel Xeon).", "searches for saddles and their ends with a learned potential, and not DFT (100 atoms): 7 s on one shared H100.", "rev-vdW-DF2 force constants of an adsorbate by finite differences in our DFT code (100 atoms): 1,107 s on 16 vCPUs (Intel Xeon)."]}